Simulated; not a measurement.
{"formula": "Pd4SnB", "space_group": "Cmc2_1", "property": "optical response and colour of a metal", "method": {"name": "r²SCAN", "program": "dft", "known_error": "In our tests on 21 metals, its reflectance near 633 nm missed the measured one by 4 percentage points in the median, but by 19 to 28 in copper, TiN and AuAl₂, and in an earlier test by 38 in VN."}, "notes": ["The spectrum is that of independent particles, without local fields or spin–orbit coupling. The free electrons' damping isn't calculated, but taken as 0.1 eV. The transitions between bands are smeared by 0.1 eV, and their lifetimes, which would smooth peaks and dips, are left out.", "A reflectance is a flat surface's at normal incidence, and the colour is that of its mirror reflection in daylight. They and ε are means over polarisations. The film is free-standing and has that mean ε, and the sunlight is AM1.5G. The sphere is far smaller than the wavelength, and a value for a range is a mean over photon energy.", "The lowest plasmon is taken as the first energy at which ε₁ rises through zero with an ε₂ under 2, or under 5 if that zero is sharp. The strongest peak of energy loss can lie far higher. Over 8 eV ε₁ often grazes zero, so the plasmon can be many eV wide, and another zero could have counted. Its energy hasn't been tested against measurement."], "structure": {"cell": {"a": 4.36, "b": 14.92, "c": 5.635}, "sites": [["Pd", "4a", 0, 0.0283, 0], ["Pd", "4a", 0, 0.1741, 0.3783], ["Pd", "4a", 0, 0.2101, 0.8752], ["Pd", "4a", 0, 0.4104, 0.1373], ["Sn", "4a", 0, 0.3689, 0.6228], ["B", "4a", 0, 0.0971, 0.6715]], "relaxed_in": "r²SCAN", "starting_structure": "a calculated one from the Alexandria database"}, "values": {"unscreened_plasma_energy_of_free_electrons_eV": 4.13, "least_unscreened_plasma_energy_over_polarisations_eV": 3.5, "polarisation_of_plasmon_and_onset": "along a", "lowest_plasmon_eV": 13.94, "interband_onset_eV": null, "reflectance_percent": {"450 nm": 45, "550 nm": 54, "633 nm": 57, "650 nm": 59}, "permittivity_at_633_nm": {"ε1": -5.4, "ε2": 15}, "interband_ε2": {"0.5 eV": 82, "0.75 eV": 48, "1 eV": 31, "1.25 eV": 22, "1.5 eV": 22, "2 eV": 14, "3 eV": 9.8, "5 eV": 7.3}, "plasmonic_quality_−ε1/ε2_at_633_nm": 0.36, "colour_CIELAB": {"L*": 78, "a*": 1, "b*": 8, "C*": 8}, "sunlight_absorbed_by_an_opaque_piece_percent": 40, "daylight_through_a_10_nm_film_percent": 32, "width_of_hyperbolic_range_eV": 0.0, "absorption_of_a_small_sphere_in_water_um2_per_um3": {"400 to 700 nm": 22, "700 to 1350 nm": 5.6}, "mean_interband_ε2_from_800_to_2500_nm": 37}, "ground_state": {"method": "r²SCAN", "program": "dft", "energy_above_hull_meV_per_atom": 72, "magnetic_order": "none"}, "notes_on_the_results": {"notes": ["The free electrons' plasma energy is 4.13 eV (4.9 along a, 3.9 along b and 3.5 along c). The plasmon is given for light polarised along a, where the crystal conducts best. That polarisation's ε₁ first rises through zero at 2.67 eV, but with an ε₂ of 8.8 that is too damped to count as a plasmon. The lowest zero that is sharp, or has little loss, is the plasmon at 13.94 eV.", "For light polarised along a, the ε₂ of the transitions between bands is already over 1 at 0.3 eV, the lowest energy that is looked at, so no onset is given. A clear window, in which it stays under 1 just above the plasmon, is looked for only where the plasmon lies under 5 eV.", "At 633 nm, depending on the polarisation, it reflects 56% along a, 55% along b and 61% along c, a contrast of 6 points.", "The absorption of a small sphere of it in water has no strong, clear peak between 0.5 and 5 eV, but rises to 53 μm² per μm³ by 5 eV. The sphere's plasmon needs ε₁ near −3.5 and a small ε₂.", "From 2.67 eV to 3.99 eV, ε₁ is negative for one polarisation and positive for another, and that is the widest of several such stretches. But to count as hyperbolic it has to be larger in size than ε₂ in both, and no such range is 0.05 eV wide. Within that stretch it comes nearest at 3.60 eV, where ε is 0.99 + 8.0i along a, 0.17 + 8.0i along b and −0.61 + 8.9i along c."]}, "run_times": {"this_property": ["r²SCAN single point with independent-particle optics (12 atoms, 320 k-points, 80-point k-mesh for the optics, 188 bands, k·p interpolation between the k-points): 4.6 min on 4 vCPUs (Intel Xeon)."]}}